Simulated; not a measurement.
{"formula": "MgZr2Ag", "space_group": "P4mm", "property": "surface energy and work function", "of": {"face": "(0 0 1)", "terminations": ["Ag, with Zr at 2.04 Å beneath it as cut", "Mg, with Zr at 2.41 Å beneath it as cut"]}, "method": {"name": "r²SCAN on a slab", "program": "dft", "known_error": "In our r²SCAN tests, work functions were 0.2 eV too low on average and up to 0.7 (37 faces of 16 crystals), and five elements' mean surface energies within 21% of measurement; compounds' are untested."}, "notes": ["The surface stress is rough: in our test on one face of a metal, it went from 0.8 to 1.9 N/m with the mesh and the thickness.", "The cut breaks 39.2 Mg–Ag (2.83 Å) bonds per nm², for the two new faces together.", "The slab's two sides differ, so its energy and stress are their means, and any pair of numbers is in the order of the terminations.", "The slab is bare and stoichiometric. A learned potential (PET-OMat) chose its cut and starting positions, from which r²SCAN relaxed it, with its middle held. A reconstruction may have been missed, and no other thickness was tried."], "structure": {"cell": {"a": 3.196, "c": 8.319}, "sites": [["Mg", "1a", 0, 0, 0], ["Zr", "1a", 0, 0, 0.4507], ["Zr", "1b", 0.5, 0.5, 0.7106], ["Ag", "1b", 0.5, 0.5, 0.2055]], "relaxed_in": "r²SCAN", "starting_structure": "a calculated one from the Alexandria database", "slab": {"atoms": 8, "thickness_A": 16.6, "surface_cell": {"a": 3.2, "b": 3.2, "gamma": 90.0}}}, "values": {"mean_surface_energy_J_per_m2": 1.09, "work_function_eV": [3.71, 2.97], "mean_tensile_surface_stress_averaged_over_directions_N_per_m": 1.1, "outer_atoms_move_out_from_slab_middle_A": [{"Ag": -0.06}, {"Mg": -0.14}]}, "ground_state": {"method": "r²SCAN", "program": "dft", "energy_above_hull_meV_per_atom": 8, "magnetic_order": "none"}, "run_times": {"this_property": ["The learned potential PET-OMat, first guess at the structure, which DFT may not use (4 atoms): 10 s on 4 vCPUs (Intel Xeon).", "The learned potential PET-OMat, screening and relaxations of candidate slabs, 3 runs (at most 112 atoms): from 41 s (1 face) to 1.8 min (14 faces) on 16 vCPUs, summing to 3.3 min.", "r²SCAN relaxation in a fixed cell (8 atoms, 144 k-points, cell with vacuum, 4 steps): 47 s on 4 vCPUs (Intel Xeon Platinum 8175M).", "r²SCAN relaxation in a fixed cell, 4 runs (cell with vacuum): from 36 s (20 atoms, 60 k-points, 6 steps) to 1.8 min (40 atoms, 36 k-points, 6 steps) on 16 vCPUs (AMD EPYC), summing to 4.3 min.", "r²SCAN single point, 5 runs: from 21 s (8 atoms, 289 k-points, cell with vacuum) to 50 s (8 atoms, 1,428 k-points) on 4 vCPUs, summing to 2.8 min.", "r²SCAN single point, 5 runs: from 23 s (8 atoms, 1,496 k-points) to 1.8 min (40 atoms, 68 k-points, cell with vacuum) on 16 vCPUs, summing to 5.2 min.", "Together these used 3.7 vCPU-hours.", "These runs were for 5 cuts of its faces together."]}}